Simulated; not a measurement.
{"formula": "Rb2LiHg3F12", "space_group": "R-3", "property": "effective masses", "method": {"name": "r²SCAN without spin–orbit coupling or phonons, as the bare bands' conductivity masses, averaged over each edge's carriers at 300 K", "program": "The DFT code and BoltzTraP2 26.3.1"}, "notes": ["A carrier's mass is the harmonic mean over directions.", "The distance to the next band is the least at one k-point, among the states within 0.1 eV of the edge.", "A density-of-states mass is that of one band with both spins which would hold as many carriers.", "Spin–orbit coupling on its heavy atoms can change the masses markedly.", "The moments are held in their order, which a real crystal may have lost at 300 K. Another order, even of nearly the same energy, can halve or double a heavy mass.", "Coordinates of k are in the reciprocal axes of the conventional cell.", "The remaining notes are on the crystal's structure and ground state.", "r²SCAN can choose the wrong magnetic order, or give one to a crystal that really has none."], "caution": "Some of these results are doubtful; see the notes after them.", "structure": {"cell": {"a": 7.67, "c": 16.686}, "sites": [["Rb", "6c", 0, 0, 0.3726], ["Li", "3a", 0, 0, 0], ["Hg", "9d", 0.5, 0, 0.5], ["F", "18f", 0.0369, 0.2242, 0.0749], ["F", "18f", 0.075, 0.4903, 0.9045]], "relaxed_in": "r²SCAN", "starting_structure": "a calculated one from the Alexandria database"}, "values": {"electron_mass_mₑ": 20, "electron_masses_by_direction_mₑ": {"in the ab plane": 23, "along c": 15}, "electron_density_of_states_mass_mₑ": 13, "effective_density_of_conduction_states_at_300_K_per_cm3": 1.2e+21, "conduction_bottom_at": "zone-boundary point k = (0, 0.5, 1)", "distance_to_the_next_conduction_band_of_its_spin_eV": 0.0, "distance_to_the_conduction_bottom_of_the_other_spin_eV": 2.92, "hole_mass_mₑ": 23, "hole_masses_by_direction_mₑ": {"in the ab plane": 36, "along c": 14}, "hole_density_of_states_mass_mₑ": 9.9, "effective_density_of_valence_states_at_300_K_per_cm3": 7.8e+20, "valence_top_at": "zone-boundary point k = (0, 0, 1.5)", "distance_to_the_next_valence_band_of_its_spin_eV": 0.0, "distance_to_the_valence_top_of_the_other_spin_eV": 0.94}, "ground_state": {"method": "r²SCAN", "program": "dft", "energy_above_hull_meV_per_atom": 0, "magnetic_order": "ferromagnetic", "kind_of_order_is_decided_in_this_method": false}, "notes_on_the_results": {"notes": ["The gap of these bands, 0.92 eV, is well under HSE06's, 2.21, so their edges may be other states than the real ones, or have other shapes.", "The remaining notes are on the crystal's structure and ground state.", "The crystal's relaxation began in space group R-3m with 18 atoms in the primitive cell, and didn't keep that symmetry.", "The magnetic order is undecided, since the lowest states are too close to rank with confidence.", "At its size, the gap in r²SCAN is typically 20 to 40% too narrow, by our tests, and can be under half the real one."], "on_the_method": {"known_error": "We have no test on magnets or on bands as narrow as its electrons' and holes', whose masses depend strongly on the functional, and whose real carriers often hop as small polarons."}}, "run_times": {"this_property": ["r²SCAN single point with band energies (18 atoms, 120 k-points, bands at 112 k-points, spin-polarised): 2.0 min on 4 vCPUs (Intel Xeon).", "r²SCAN single point with band energies, 3 runs (18 atoms, 120 k-points, spin-polarised): from 59 s (bands at 303 k-points) to 75 s (bands at 320 k-points) on 16 vCPUs (Intel Xeon), summing to 3.3 min.", "BoltzTraP2, band interpolation and Boltzmann transport (18 atoms, 6 bands, 375 irreducible k-points): 6 s on 4 vCPUs (AMD EPYC).", "Together these used 62 vCPU-minutes."]}}